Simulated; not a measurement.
{"formula": "CuCoAlO4", "space_group": "P4_1", "property": "Bader charges", "method": {"name": "r²SCAN+U (U = 3 eV on Cu and 2.3 eV on Co), with Bader's analysis of the density", "program": "our DFT code", "known_error": "In our tests on over 100 crystals, our DFT code's and VASP's mean charges of an element differed by 0.01 e in the median, and by about 0.3 e at most, in perchlorates, where our DFT code's match a calculation with all the electrons."}, "notes": ["Sites are numbered by element in the order of the structure's list, and are given only where an element's atoms differ by 0.05 e or more.", "A Bader charge is not an oxidation state: in a salt it's usually smaller, and in an alloy it also counts how the atoms share the space.", "Our own script averages the atoms' charges, and gives any maximum of the density on a bond between two like atoms of a non-metal or metalloid to those atoms.", "The remaining notes are on the crystal's structure and ground state.", "In our tests on ten oxides and oxychlorides of divalent Cu, the gap in r²SCAN with a U missed measured ones by 0.4 eV on average, and was from 1.0 too narrow to 0.4 too wide.", "r²SCAN+U can choose the wrong magnetic order, or give one to a crystal that really has none.", "Where Cu is beyond divalent, the gap and the moments can be false: r²SCAN with a U gave both to LaCuO₃, whose films are paramagnetic metals (Wang et al., arXiv:2504.07369, 2025).", "With a U, an order of the d orbitals can distort a crystal far more than it really does."], "structure": {"cell": {"a": 5.634, "c": 8.27}, "sites": [["Cu", "4a", 0.2431, 0.2506, 0], ["Co", "4a", 0.0002, 0.7474, 0.1177], ["Al", "4a", 0.2517, 0.5037, 0.3701], ["O", "4a", 0.0245, 0.2537, 0.3866], ["O", "4a", 0.0262, 0.7503, 0.3486], ["O", "4a", 0.2525, 0.479, 0.5986], ["O", "4a", 0.255, 0.5172, 0.1384]], "relaxed_in": "r²SCAN+U (U = 3 eV on Cu and 2.3 eV on Co)", "starting_structure": "a calculated one from the Open Quantum Materials Database"}, "values": {"mean_charges_e": {"Cu": 1.24, "Co": 1.5, "Al": 2.58, "O": -1.33}, "charges_of_unlike_sites_e": {"O1": -1.24, "O2": -1.26, "O3": -1.44, "O4": -1.4}, "mean_basin_volumes_Å3": {"Cu": 10.5, "Co": 7.3, "Al": 3.2, "O": 11.2}}, "ground_state": {"method": "r²SCAN+U", "program": "our DFT code", "energy_above_hull_meV_per_atom": 31, "magnetic_order": "antiferromagnetic"}, "notes_on_the_results": {"notes": ["The remaining notes are on the crystal's structure and ground state.", "The crystal's relaxation began in space group P4_122 with 28 atoms in the primitive cell, and didn't keep that symmetry."]}, "run_times": {"this_property": ["Our DFT code, r²SCAN+U single point with Bader charges (56 atoms, 96 k-points, spin-polarised): 2.8 min on 16 vCPUs (AMD EPYC)."]}}